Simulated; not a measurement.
{"reaction": "Zr(NMe2)3(NEtMe) → ZrH(NMe2)3 + MeN=CHMe", "what": "β-Hydride elimination from NEtMe in tris(dimethylamido)(ethylmethylamido)zirconium, in the gas", "ligands": {"NMe2": "dimethylamido", "NEtMe": "ethylmethylamido"}, "about": "Each species is calculated as one uncharged molecule in vacuum, in its lowest form found, whatever its form in a real solid, liquid or vapour. Molecules are chosen to fill series, and some have never been made.", "series": ["β-Hydride elimination from NEtMe in M(NMe2)3(NEtMe), in the gas", "β-Hydride elimination from X in Zr(NMe2)3X, in the gas", "β-Hydride elimination from NEtMe in Zr(NEtMe)Z3, in the gas"], "method": {"program": "The DFT code, in Gaussian basis sets, with all electrons and scalar relativity (X2C).", "structures": "Shapes, conformers and spins were searched with the learned potential OrbMol-v2. The lowest few of each spin were then relaxed in PBE0-D3(BJ), which also gave the harmonic vibrations. That used x2c-TZVPPall on C and H, and the energies' basis on other atoms.", "energies": "Single points on those structures, each with a search for lower electronic states, in x2c-TZVPPall (quadruple zeta from K on) with added diffuse functions, and with no counterpoise correction. Open shells are unrestricted, and so is a singlet where that lowers it. Each species has the spin that is lowest in ωB97M-V, which is the main method. ωB97M(2) is a double hybrid.", "CCSD(T)": "On restricted Hartree–Fock orbitals, in x2c-TZVPPall, plus MP2's change on going to x2c-QZVPPall with added diffuse functions. Hf to Hg instead have cc-pwCVTZ-PP and cc-pwCVQZ-PP, with core potentials. The valence is correlated, with any shells just under it, and the rest is frozen. It isn't extrapolated to a complete basis.", "thermal_terms": "An ideal gas at 1 bar, of rigid rotors with PBE0-D3(BJ)'s unscaled harmonic vibrations. The entropy of modes under about 100 cm⁻¹ is damped by Grimme's formula. Only one conformer counts, so entropies and free energies of floppy molecules are rough. All the methods share these terms, and the spin–orbit shift.", "charges_and_bond_orders": "Intrinsic charges and spin populations come from the DFT code's own form of intrinsic atomic orbitals, and bond orders are Wiberg–Mayer indices in similar orbitals.", "spin_orbit_coupling": "Its shift is that of self-consistent two-component PBE0, in a triple-zeta basis with spin–orbit core potentials on heavy atoms. A light degenerate radical has its first-order lowering instead, and a free F, Cl or Br atom has its hydride's shift plus that lowering (an atom's from the DFT code's built-in PBE atom)."}, "check_against_measurements": "This kind of step is unchecked, as the check had no such case. On 16 measured enthalpies of reductive elimination (of H2, CH4, SiH4 or a halogen, mostly from groups 13 and 14), ωB97M-V is off by a mean of 11 kJ/mol (3.7%), and passes the marks that were set beforehand.", "check_of_the_search": "Of 139 random reactions that were searched again, with 2.5 times the effort and other random starts, 0 of 263 species and 2 of 32 saddles came out over 4 kJ/mol lower. The largest fall in a barrier was 41 kJ/mol (13%). The reaction enthalpies moved by a mean of 0.1 kJ/mol (0.04%). That leaves out 1 whose repeat hadn't ended.", "products_less_reactants": {"enthalpy_at_298_K_kJ_per_mol": {"ωB97M-V": 169.6, "PBE0-D3(BJ)": 179.7, "r²SCAN-D4": 172.9, "ωB97M(2)": 172.8, "CCSD(T)": 172.7}, "agreement": "The 5 values agree on its sign. They span 10 kJ/mol, or 6% of ωB97M-V's.", "its_parts_kJ_per_mol": {"ωB97M-V electronic energy": 188.1, "spin–orbit shift": 0.0, "PBE0-D3(BJ) zero-point energy": -18.5, "heating to 298 K": -0.1}, "PBE0-D3(BJ)_entropy_at_298_K_J_per_mol_K": 168, "ωB97M-V_Gibbs_energy_at_1_bar_kJ_per_mol": {"298 K": 119, "500 K": 82, "700 K": 45}, "D3(BJ)_dispersion's_part_of_PBE0's_value_kJ_per_mol": 24.7}, "barrier": {"path": "One step, in the reactant's spin, in which a hydrogen moves from the ligand's β carbon to the centre, through a four-membered ring. No other mechanism was searched, and one may be faster.", "search": "It's the lowest found in 40 tries with the learned potential OrbMol-v2, refined in PBE0-D3(BJ). It was followed downhill to both sides in PBE0-D3(BJ) too.", "check_against_measurements": "This reaction counts as unchecked, as the check had too few cases like it. A check on 9 measured activation energies (of β-hydride elimination from alkyls of B, Al and Ga, and of the decay of SiH4, Si2H6 and GeH4) missed its marks, as only 5 gave a saddle in PBE0. With ωB97M-V added for such saddles, 9 of the same cases give one, and ωB97M-V is off by a mean of 10 kJ/mol (6.3%), and most on Si2H6, whose saddle lies under its products. Its changes between like molecules are 83% off, and too few are clear for a verdict.", "notes": ["In enthalpy the saddle lies below the separate products, so parting those takes more than this barrier."], "from_the_separate_reactants_to_the_saddle_without_tunnelling": {"enthalpy_at_298_K_kJ_per_mol": {"ωB97M-V": 154.5, "PBE0-D3(BJ)": 163.5, "r²SCAN-D4": 155.7, "ωB97M(2)": 157.9, "CCSD(T)": 156.5}, "agreement": "The 5 values agree on its sign. They span 9 kJ/mol, or 6% of ωB97M-V's.", "its_parts_kJ_per_mol": {"ωB97M-V electronic energy": 170.1, "spin–orbit shift": 0.0, "PBE0-D3(BJ) zero-point energy": -14.0, "heating to 298 K": -1.6}, "PBE0-D3(BJ)_entropy_at_298_K_J_per_mol_K": -14, "ωB97M-V_Gibbs_energy_at_1_bar_kJ_per_mol": {"298 K": 159, "500 K": 160, "700 K": 161}, "D3(BJ)_dispersion's_part_of_PBE0's_value_kJ_per_mol": -3.6}, "saddle_in_PBE0-D3(BJ)": {"imaginary_wavenumber_cm⁻¹": 128, "breaking": [{"bond": "C–H", "length_Å": 2.116, "order": 0.12}, {"bond": "Zr–N", "length_Å": 2.499, "order": 0.25}], "forming": [{"bond": "Zr–H", "length_Å": 1.956, "order": 0.6}], "moving_hydrogen's_intrinsic_charge_e": -0.36, "centre's_intrinsic_charge_e": 1.29, "atoms_Å": "Zr 0.000 0.000 0.000; C 0.608 0.422 3.118; N -0.141 0.657 1.919; C -1.233 1.580 2.088; H -0.022 0.010 3.919; H 1.059 1.347 3.511; H 1.416 -0.288 2.931; H -1.776 1.715 1.140; H -0.898 2.577 2.409; H -1.966 1.222 2.824; C -2.585 -1.544 0.944; N -1.663 -1.198 -0.105; C -2.111 -1.696 -1.381; H -2.235 -1.167 1.905; H -2.699 -2.635 1.034; H -3.590 -1.133 0.759; H -3.096 -1.289 -1.656; H -1.416 -1.421 -2.179; H -2.199 -2.794 -1.381; C 1.293 -2.754 -0.778; N 1.482 -1.390 -0.351; C 2.880 -1.114 -0.119; H 1.690 -3.466 -0.039; H 0.235 -2.976 -0.915; H 1.812 -2.959 -1.727; H 3.299 -1.782 0.649; H 3.028 -0.083 0.204; H 3.482 -1.262 -1.030; C 1.512 1.086 -2.796; C 1.104 2.000 -1.693; N 1.559 1.890 -0.494; C 1.343 3.035 0.375; H 1.862 0.127 -2.415; H 2.337 1.567 -3.334; H 0.693 0.932 -3.496; H 0.577 2.910 -2.001; H -0.772 1.051 -1.458; H 1.431 2.733 1.416; H 0.357 3.495 0.226; H 2.104 3.795 0.176"}}, "rates": {"method": "Transition-state theory for this one path, with no tunnelling or recrossing. It's capped where the step or its reverse would outrun the collisions of hard spheres 5 Å across. It's the forward rate alone, in the high-pressure limit, so a small molecule at a reactor's pressure can be far slower, and a surface far faster. The rates aren't checked against measurements, and an error of 10 kJ/mol changes one 8-fold at 300 °C. The methods share their entropies, whose error can be tenfold too, and isn't in the spread.", "200 °C": {"log10_of_the_rate_per_s": {"ωB97M-V": -4.7, "PBE0-D3(BJ)": -5.7, "r²SCAN-D4": -4.8, "ωB97M(2)": -5.0, "CCSD(T)": -4.9}, "spread_across_methods_in_powers_of_ten": 1.0, "in_ωB97M-V": {"set_by": "the saddle", "ΔH_kJ_per_mol": 154, "log10_of_the_prefactor_of_exp(−ΔH/RT)_per_s": 12.4}}, "300 °C": {"log10_of_the_rate_per_s": {"ωB97M-V": -1.6, "PBE0-D3(BJ)": -2.4, "r²SCAN-D4": -1.7, "ωB97M(2)": -1.9, "CCSD(T)": -1.7}, "spread_across_methods_in_powers_of_ten": 0.8, "in_ωB97M-V": {"set_by": "the saddle", "ΔH_kJ_per_mol": 154, "log10_of_the_prefactor_of_exp(−ΔH/RT)_per_s": 12.5}}, "400 °C": {"log10_of_the_rate_per_s": {"ωB97M-V": 0.6, "PBE0-D3(BJ)": -0.1, "r²SCAN-D4": 0.6, "ωB97M(2)": 0.4, "CCSD(T)": 0.5}, "spread_across_methods_in_powers_of_ten": 0.7, "in_ωB97M-V": {"set_by": "the saddle", "ΔH_kJ_per_mol": 154, "log10_of_the_prefactor_of_exp(−ΔH/RT)_per_s": 12.6}}}, "species": [{"species": "Zr(NMe2)3(NEtMe)", "name": "tris(dimethylamido)(ethylmethylamido)zirconium", "formula": "C9H26N4Zr", "spin": "singlet", "starts_relaxed": {"by the learned potential": 40, "by DFT, until clearly higher": 2}, "in_PBE0-D3(BJ)": {"bonds_to_the_centre": [{"ligand": "NMe2", "count": 3, "distances_Å": {"Zr–N": 2.056}, "bond_order": 0.94, "relaxed_force_constant_N_per_m": 270, "ligand's_intrinsic_charge_e": -0.35}, {"ligand": "NEtMe", "count": 1, "distances_Å": {"Zr–N": 2.048}, "bond_order": 0.95, "relaxed_force_constant_N_per_m": 270, "ligand's_intrinsic_charge_e": -0.33}], "angles_degrees": {"N–Zr–N": [106, 108, 109, 111, 112]}, "centre's_charge_e": {"intrinsic": 1.37, "Bader": 2.39}, "dipole_moment_D": 0.37, "highest_filled_level_eV": -5.7, "orbital_gap_eV": 5.41, "zero_point_energy_kJ_per_mol": 926.7, "entropy_at_298_K_J_per_mol_K": 651, "strongest_harmonic_infrared_bands_[cm⁻¹,km/mol]": [[986, 384], [1282, 260], [2952, 230], [2959, 686], [2991, 312]], "atoms_Å": "Zr 0.000 0.000 0.000; C -0.302 -0.238 3.080; N 0.296 0.470 1.979; C 1.085 1.591 2.423; H -0.965 0.409 3.674; H 0.457 -0.642 3.767; H -0.904 -1.080 2.726; H 1.513 2.127 1.571; H 1.919 1.274 3.067; H 0.488 2.311 3.002; C -2.998 -0.261 -1.005; N -1.866 -0.810 -0.308; C -2.133 -2.127 0.211; H -2.768 0.730 -1.402; H -3.877 -0.163 -0.350; H -3.300 -0.893 -1.855; H -2.429 -2.829 -0.583; H -1.243 -2.547 0.692; H -2.940 -2.123 0.959; C 1.186 -2.278 -1.613; N 1.387 -1.438 -0.460; C 2.591 -1.774 0.253; H 1.131 -3.343 -1.340; H 0.250 -2.025 -2.123; H 1.999 -2.172 -2.346; H 2.587 -2.821 0.592; H 2.707 -1.140 1.134; H 3.486 -1.646 -0.376; C 2.022 1.147 -2.729; C 1.083 2.198 -2.176; N 0.245 1.697 -1.120; C -0.687 2.691 -0.639; H 2.669 0.746 -1.946; H 2.652 1.571 -3.513; H 1.464 0.312 -3.157; H 1.669 3.059 -1.815; H 0.457 2.589 -2.994; H -1.297 2.297 0.189; H -1.388 3.019 -1.420; H -0.179 3.585 -0.250"}}, {"species": "ZrH(NMe2)3", "name": "tris(dimethylamido)hydridozirconium", "formula": "C6H19N3Zr", "spin": "singlet", "starts_relaxed": {"by the learned potential": 32, "by DFT, until clearly higher": 1}, "in_PBE0-D3(BJ)": {"bonds_to_the_centre": [{"ligand": "H", "count": 1, "distances_Å": {"Zr–H": 1.895}, "bond_order": 0.79, "relaxed_force_constant_N_per_m": 138, "ligand's_intrinsic_charge_e": -0.39}, {"ligand": "NMe2", "count": 3, "distances_Å": {"Zr–N": 2.027}, "bond_order": 1.02, "relaxed_force_constant_N_per_m": 295, "ligand's_intrinsic_charge_e": -0.29}], "angles_degrees": {"H–Zr–N": [106], "N–Zr–N": [112]}, "centre's_charge_e": {"intrinsic": 1.26, "Bader": 2.29}, "dipole_moment_D": 2.25, "highest_filled_level_eV": -6.14, "orbital_gap_eV": 5.85, "zero_point_energy_kJ_per_mol": 655.4, "entropy_at_298_K_J_per_mol_K": 526, "strongest_harmonic_infrared_bands_[cm⁻¹,km/mol]": [[569, 270], [977, 373], [1570, 390], [2975, 400], [3013, 220]], "atoms_Å": "Zr 0.000 0.000 0.000; H -0.863 1.528 0.715; C 2.307 0.730 -2.099; N 0.935 0.617 -1.690; C 0.005 1.064 -2.700; H 2.513 0.130 -2.997; H 2.577 1.770 -2.335; H 2.974 0.381 -1.309; H 0.076 0.467 -3.621; H -1.031 0.986 -2.342; H 0.164 2.116 -2.969; C 1.421 -1.821 2.222; N 1.306 -0.637 1.416; C 2.342 0.332 1.683; H 1.364 -1.590 3.295; H 2.378 -2.335 2.051; H 0.622 -2.526 1.987; H 2.207 1.232 1.068; H 3.345 -0.063 1.465; H 2.333 0.666 2.729; C -1.991 -1.968 -1.564; N -1.457 -1.359 -0.378; C -2.120 -1.797 0.829; H -3.058 -1.741 -1.695; H -1.894 -3.063 -1.536; H -1.461 -1.614 -2.451; H -1.702 -1.291 1.711; H -3.193 -1.565 0.816; H -2.011 -2.878 0.992"}}, {"species": "MeN=CHMe", "name": "N-methylethanimine", "formula": "C3H7N", "smiles": "CC=NC", "spin": "singlet"}], "run_times": ["search over shapes, conformers and spins, with the learned potential OrbMol-v2, 3 runs (11 to 40 atoms): 27 to 653 s each on 4 vCPUs (AMD EPYC).", "PBE0-D3(BJ) relaxations and vibrations, in the DFT code, 2 runs (29 to 40 atoms): 137 to 1,149 s each on 16 vCPUs (AMD EPYC).", "single points in four functionals, with PBE0's charges and bond orders, in the DFT code, 3 runs (29 to 40 atoms): 167 to 431 s each on 16 vCPUs (AMD EPYC).", "PBE0-D3(BJ) relaxations and vibrations, in the DFT code (11 atoms): 15 s on 4 vCPUs (AMD EPYC).", "single points in four functionals, with PBE0's charges and bond orders, in the DFT code (11 atoms): 34 s on 4 vCPUs (AMD EPYC).", "PBE0 single points without and with spin–orbit coupling, in the DFT code, 2 runs (40 atoms): 40 to 46 s each on 16 vCPUs (AMD EPYC).", "CCSD(T) in a triple-zeta basis, and MP2 in a quadruple-zeta one, in the DFT code (40 atoms): 149 s on one H100.", "PBE0 single points without and with spin–orbit coupling, in the DFT code (29 atoms): 17 s on 8 vCPUs (AMD EPYC).", "CCSD(T) in a triple-zeta basis, and MP2 in a quadruple-zeta one, in the DFT code, 2 runs (29 to 40 atoms): 46 to 123 s each on one H200.", "PBE0 single points without and with spin–orbit coupling, in the DFT code (11 atoms): 4 s on 4 vCPUs (AMD EPYC).", "CCSD(T) in a triple-zeta basis, and MP2 in a quadruple-zeta one, in the DFT code (11 atoms): 12 s on 8 vCPUs (AMD EPYC).", "search for the saddle point, with the learned potential OrbMol-v2 (40 atoms): 2,221 s on 4 vCPUs (AMD EPYC).", "PBE0-D3(BJ) saddle search and vibrations, in the DFT code (40 atoms): 1,864 s on 16 vCPUs (AMD EPYC)."]}